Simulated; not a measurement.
{"formula": "CsAlS3", "space_group": "Cc", "property": "band gap", "method": {"name": "HSE06, without phonons or spin–orbit coupling, but for the values that name the coupling", "program": "dft", "known_error": "In our tests on 150 semiconductors to which it gave 1 to 4 eV, HSE06 missed the measured gap by 0.3 eV on average, and was up to about 1 eV too narrow in ionic ones."}, "notes": ["HSE06's band edges were sought on its k-mesh, at points where the ground state's bands lie at or near their edges, and where its own levels pointed to a narrower gap. So a place that symmetry doesn't fix is usually taken from those bands, and is only rough.", "Coordinates of k are in the reciprocal axes of the conventional cell."], "values": {"band_gap_eV": 3.64, "gap_type": "indirect", "valence_top_at": "Γ", "conduction_bottom_at": "near k = (0.15, 0, 0.29)", "least_direct_gap_eV": 3.76, "least_direct_gap_at": "near k = (0.06, 0, 0.19)", "band_gap_with_spin_orbit_eV": 3.64}, "structure": {"cell": {"a": 7.617, "b": 12.603, "c": 6.337, "beta": 109.69}, "sites": [["Cs", "4a", 0, 0.1644, 0], ["Al", "4a", 0.0463, 0.4806, 0.6166], ["S", "4a", 0.2164, 0.4251, 0.9582], ["S", "4a", 0.2917, 0.0772, 0.6167], ["S", "4a", 0.4395, 0.1655, 0.9058]], "relaxed_in": "r²SCAN+rVV10", "starting_structure": "a calculated one from the Alexandria database"}, "ground_state": {"method": "r²SCAN+rVV10", "program": "dft", "energy_above_hull_meV_per_atom": 30, "band_gap_eV": 2.8, "magnetic_order": "none"}, "notes_on_the_results": {"notes": ["Spin–orbit coupling doesn't change the gap in r²SCAN on this structure, and so is taken not to change HSE06's.", "The remaining notes are on the crystal's structure and ground state.", "Another structure of this formula, one built by analogy with a form of CsGaS₃, in space group P2_1/c, lies 9 meV per atom below the crystal."]}, "run_times": {"this_property": ["HSE06 single point with band energies (10 atoms, 30 k-points, bands at 9 k-points): 14 s on 16 vCPUs (Intel Xeon).", "r²SCAN single point, 2 runs (10 atoms): 4 s (30 k-points) and 9 s (150 k-points) on 4 vCPUs (AMD EPYC).", "r²SCAN single point with band energies, 2 runs (10 atoms, 30 k-points): 6 s (bands at 34 k-points) and 23 s (bands at 65 k-points) on 4 vCPUs.", "r²SCAN+SOC single point with band energies (10 atoms, 30 k-points, with a search for the band edges over many further k-points): 34 s on 16 vCPUs (Intel Xeon).", "Together these used 16 vCPU-minutes.", "Of these, the runs added for a study of the band edges with spin–orbit coupling (methods run: r²SCAN, r²SCAN+SOC) used 12 vCPU-minutes.", "A calculation may also rest on runs that weren't added for it."]}}